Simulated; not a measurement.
{"formula": "MoCo3Al2", "space_group": "P4/mmm", "property": "surface energy and work function", "of": {"face": "(0 0 1)", "terminations": ["Al, with Co at 1.45 Å beneath it as cut", "Co, with Mo at 1.72 Å beneath it as cut"]}, "method": {"name": "r²SCAN on a slab", "program": "dft", "known_error": "In our r²SCAN tests on four faces of Fe and Ni, work functions were 0.25 to 1.0 eV too low, and Fe's mean surface energy matched measurement; other magnets' are untested."}, "notes": ["The slab was started in the crystal's magnetic order, and no other was tried at the face.", "The surface stress is rough: in our test on one face of a metal, it went from 0.8 to 1.9 N/m with the mesh and the thickness.", "The moments are sizes, for each element's outermost atoms, however deep those lie. Each is within a sphere whose radius is about 0.4 of its atom's shortest bond, so a change in that bond at the face changes the value by that alone.", "The cut breaks 51.8 Co–Al (2.48 Å) bonds per nm², for the two new faces together.", "The slab's two sides differ, so its energy and stress are their means, and any pair of numbers is in the order of the terminations.", "The slab is bare and stoichiometric. A learned potential (PET-OMat) chose its cut and starting positions, from which r²SCAN relaxed it, with its middle held. A reconstruction may have been missed, and no other thickness was tried.", "The remaining notes are on the crystal's structure and ground state.", "r²SCAN puts the magnetic metals Cr, Fe and Co too low in energy beside many of their compounds, so one that has been made can seem unstable, most of all where that element is among its competing phases.", "r²SCAN can give a metal moments that are too large, or that the real one lacks, and can choose the wrong order."], "values": {"mean_surface_energy_J_per_m2": 2.66, "work_function_eV": [4.09, 3.92], "mean_tensile_surface_stress_averaged_over_directions_N_per_m": 1.0, "outer_atoms_move_out_from_slab_middle_A": [{"Al": 0.0}, {"Co": -0.1}], "moment_within_spheres_of_topmost_atoms_μB": [{"Co": 0.51}, {"Co": 1.86}], "their_moment_within_spheres_in_the_crystal_μB": [{"Co": 0.55}, {"Co": 1.27}]}, "structure": {"cell": {"a": 2.78, "c": 9.361}, "sites": [["Mo", "1a", 0, 0, 0], ["Co", "1d", 0.5, 0.5, 0.5], ["Co", "2h", 0.5, 0.5, 0.1833], ["Al", "2g", 0, 0, 0.3452]], "relaxed_in": "r²SCAN", "starting_structure": "a calculated one from the Alexandria database", "slab": {"atoms": 24, "thickness_A": 18.7, "surface_cell": {"a": 3.93, "b": 3.93, "gamma": 90.0}}}, "ground_state": {"method": "r²SCAN", "program": "dft", "energy_above_hull_meV_per_atom": 43, "magnetic_order": "antiferromagnetic"}, "notes_on_the_results": {"notes": ["Another cut of this face gives 2.92 J/m², as the mean of its two sides."]}, "run_times": {"this_property": ["The learned potential PET-OMat, first guess at the structure, which DFT may not use (12 atoms): 8 s on 4 vCPUs (AMD EPYC).", "The learned potential PET-OMat, screening and relaxations of candidate slabs, 4 runs: from 34 s (at most 96 atoms, 1 face) to 3.4 min (at most 96 atoms, 10 faces) on 16 vCPUs (AMD EPYC), summing to 6.1 min.", "r²SCAN relaxation in a fixed cell, 6 runs (spin-polarised, cell with vacuum): from 92 s (60 atoms, 21 k-points, 5 steps) to 15 min (48 atoms, 28 k-points, 11 steps) on 16 vCPUs, summing to 28 min.", "r²SCAN single point, 10 runs (spin-polarised): from 26 s (12 atoms, 1,372 k-points) to 10 min (48 atoms, 60 k-points, cell with vacuum) on 16 vCPUs, summing to 38 min.", "Together these used 19 vCPU-hours.", "These runs were for 6 cuts of its faces together."]}}